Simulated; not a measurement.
{"formula": "YVS3", "space_group": "Pnma", "property": "electric field gradients and quadrupole couplings", "method": {"name": "r²SCAN", "program": "dft", "known_error": "In our tests on 74 crystals, none a known magnet or with a U, 83 quadrupole couplings lay typically 10% from the measured ones, but small ones can be far off, and in four salts with nearly degenerate d orbitals Fe's Mössbauer splittings were mostly 1.6 to 3 times too large."}, "notes": ["The gradients are for atoms at rest. Vzz is the tensor's principal value of largest size. A coupling is the size of eQVzz/h, for the isotope's tabulated quadrupole moment Q (Stone, IAEA, INDC(NDS)-0833, 2021). A site's number counts its element's sites in the structure's order.", "The gradients are those of the magnetic state, whose order, uneven filling of the orbitals or slight distortion can give a site a gradient or an asymmetry that the structure's symmetry forbids. Where it makes a site's atoms differ, the largest is given. An NQR line leaves out the hyperfine field of that order, which would split it.", "The remaining notes are on the crystal's structure and ground state.", "r²SCAN can choose the wrong magnetic order, or give one to a crystal that really has none."], "caution": "Some of these results are doubtful; see the notes after them.", "values": {"sites": {"Y": {"Vzz_1e21_V_per_m2": -5.77, "asymmetry": 0.37}, "V": {"Vzz_1e21_V_per_m2": 5.57, "asymmetry": 0.85, "Vzz_axis": "at 58° to its shortest bond (to S)", "isotope": "51V", "quadrupole_coupling_size_MHz": 7.01, "highest_NQR_line_MHz": 1.38}, "S1": {"Vzz_1e21_V_per_m2": 2.95, "asymmetry": 0.57, "isotope": "33S", "quadrupole_coupling_size_MHz": 4.96, "highest_NQR_line_MHz": 2.61}, "S2": {"Vzz_1e21_V_per_m2": -3.89, "asymmetry": 0.65, "isotope": "33S", "quadrupole_coupling_size_MHz": 6.53, "highest_NQR_line_MHz": 3.49}}}, "structure": {"cell": {"a": 6.804, "b": 9.085, "c": 6.239}, "sites": [["Y", "4c", 0.1023, 0.25, 0.4586], ["V", "4a", 0, 0, 0], ["S", "4c", 0.4697, 0.25, 0.6301], ["S", "8d", 0.1868, 0.56, 0.6747]], "relaxed_in": "r²SCAN", "starting_structure": "a calculated one from the Alexandria database"}, "ground_state": {"method": "r²SCAN", "program": "dft", "energy_above_hull_meV_per_atom": 31, "magnetic_order": "ferromagnetic"}, "notes_on_the_results": {"notes": ["By Löwdin's projections, V's d orbitals hold 3.63 electrons, and dxy + dx²−y² − (dxz + dyz)/2 − dz² is +0.39, with z along the axis of Vzz. These counts move charge from anions to cations, so they compare only between sites with like neighbours, and to about 0.03 electron. A positive imbalance makes Vzz more positive, but uneven p orbitals, which aren't counted, often outweigh it.", "Where the asymmetry is near 1, Vzz's sign and axis say little.", "The remaining notes are on the crystal's structure and ground state.", "Calculated moments can open a gap as narrow as this crystal's in one that is really a metal, as r²SCAN's do in TaSe₂, though a real gap may also be wider."]}, "run_times": {"this_property": ["r²SCAN single point with electric field gradients (20 atoms, 128 k-points, spin-polarised): 22 s on 16 vCPUs (AMD EPYC).", "r²SCAN single point (20 atoms, 128 k-points, spin-polarised): 34 s on 16 vCPUs (AMD EPYC).", "Together these used 15 vCPU-minutes."]}}